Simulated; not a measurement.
{"step": "SiF3CH3* → SiF2CH3* + F*", "face": "Ru(0001)", "about": "Part of a network of reactions for the thermal atomic layer deposition of Ru on itself. The slab was cut from the crystal at rev-vdW-DF2's lattice (a = 2.711, c = 4.276 Å), and is 6.4 Å thick, with its lowest 50% of atoms held. In rev-vdW-DF2's tests of this slab with Cl, CO and an adatom, a finer k-mesh than the energies' moved an energy of adsorption by up to 0.01 eV (0.5%), a wider cell (where the site was the same) by 0.01 eV (0.6%), and more held layers by 0.07 eV (3.3%), where the percentages are of those energies' mean size.", "method": "Plane-wave PAW DFT in our DFT code. rev-vdW-DF2 made the structures and vibrations, from starts that learned potentials proposed, and r²SCAN+rVV10, optB88-vdW and RPBE are single points on those structures. optB88-vdW is close kin to rev-vdW-DF2, so their agreement shows little, and RPBE has no dispersion, so it binds large fragments too weakly. A star marks what is adsorbed. Each fragment is alone in its cell on a clean face, where a film that grows is crowded and rough. Energies are electronic, with no zero-point energy unless they say so. The slab is Ru64, with its lowest 32 atoms held, in a cell of 1.02 nm² by 25 Å, with a dipole correction. Its k-mesh is 2×2 shifted for structures and 3×3 shifted for energies, which are extrapolated from a Gaussian smearing of 0.2 eV. Each energy had a search for lower electronic states. rev-vdW-DF2's also tested for a magnet, and the other methods have spin only where it found one. Wavenumbers are with the slab held still, so by the reduced mass the stretch of a bond to one of its atoms is too low, by up to about half where that atom is much the lighter. Reactants and products are each at their lowest found, and apart, from runs that aren't among those timed here. For a metal complex that any cycle doses, a whole silane, H2, O2, O3 and N2O, that is only among the forms in which it lands from the gas. Free molecules and solids were relaxed in rev-vdW-DF2 too, in cells and meshes of their own, and each method has one cutoff for them and the slab. Atoms count as bonded within 1.22 times the sum of their covalent radii plus 0.1 Å, and hollows of different stacking aren't told apart.", "search": "The learned potential PET-MAD began 18 scans and 40 guesses with the bonds half made, and refined the lowest, which it also tried at 24 other places. Another learned potential climbed from 32 copies of the lowest tops. DFT tried 3 of the lowest paths, and a lower one may exist. Moves between sites and conformers are taken to be faster than the step. One calculator jumped between all these structures, which is the likely cause of any warning on its trajectory's energy.", "known_errors": ["Against 15 barriers of small molecules on Ru, Rh, Ir and NiAl, derived from measurements (three are those of functionals that match molecular beams, one of them RPBE), the mean absolute error was 0.41 eV (46% of the mean size) in rev-vdW-DF2, 0.50 (55%) in r²SCAN+rVV10, 0.35 (39%) in optB88-vdW and 0.16 (18%) in RPBE. On average rev-vdW-DF2 put the 7 from the gas 0.56 eV (77%) too low, the 5 splittings on the surface 0.29 eV (31%) too low and the 3 recombinations 0.28 eV (22%) too high. In rev-vdW-DF2, 29 differences between them of over 0.2 eV (0.87 on average) were 58% off, and 86% had the right sign. So rev-vdW-DF2 missed our pass mark (0.2 eV and 25%, with differences under 50% off and 85% right in sign). RPBE met it. Trends between faces are barely tested. No measured case had a halogen, a precursor or a large ligand, or was on Mo or a silicide.", "A random 162 steps were searched again on PET-MAD alone, about three times as hard and from another seed. In rev-vdW-DF2 its top was over 0.1 eV lower (about 14% of a typical barrier) in 24, and that much higher in 11. Only 10 of the lower ones were converged saddles that lead to the products, and those were at most 0.5 eV lower.", "As a test of the program alone, VASP made r²SCAN+rVV10 single points on the same structures for 1099 steps of smaller fragments without spin. Its barriers differed from our DFT code's by a mean 0.004 eV (0.6% of their mean size), and by at most 0.03."], "outcome": "The top is a saddle that was converged on DFT's forces, with a negative curvature along its mode. DFT relaxations from its two sides gave the structures before and after it. Those could stop at 0.05 eV/Å, so either may be a shelf and no true minimum. It's the highest point of a path of several stages, not all of which DFT followed.", "top_above_the_reactants_eV": {"rev-vdW-DF2": 0.43, "r²SCAN+rVV10": 0.3, "optB88-vdW": 0.5, "RPBE": 0.98, "range": "0.68 eV, 123% of their mean size (0.20 eV without RPBE)"}, "top_above_the_free_molecule_eV": {"rev-vdW-DF2": 0.13, "r²SCAN+rVV10": -0.13, "optB88-vdW": 0.11, "RPBE": 1.17, "range": "1.30 eV, 338% of their mean size (0.26 eV without RPBE)", "signs": "differ"}, "reaction_energy_eV": {"rev-vdW-DF2": 0.25, "r²SCAN+rVV10": 0.08, "optB88-vdW": 0.33, "RPBE": 0.71, "range": "0.63 eV, 184% of their mean size (0.25 eV without RPBE)", "signs": "agree"}, "rates": {"about": "By transition-state theory, at kT/h over the highest in free energy of the top and the two sides, with no tunnelling, diffusion or count of equivalent paths. Where two fragments meet, a constant is per site, and is to be multiplied by both coverages. The adsorbate's atoms vibrate harmonically on a rigid slab, with imaginary modes and those under 50 cm⁻¹ raised to that, which understates the entropy of what is loosely bound.", "°C": [200, 300, 400], "forward": {"rev-vdW-DF2_zero_point_change_to_the_top_eV": -0.05, "rev-vdW-DF2_prefactor_over_the_top_at_300_°C_per_s": "1.2e+11", "log10_rate_constant_per_s": {"rev-vdW-DF2": [7.0, 7.7, 8.2], "r²SCAN+rVV10": [8.3, 8.8, 9.2], "optB88-vdW": [6.2, 7.1, 7.7], "RPBE": [1.2, 2.9, 4.2], "range": [7.1, 5.9, 5.0], "range_without_RPBE": [2.1, 1.7, 1.5]}}, "backward": {"rev-vdW-DF2_zero_point_change_to_the_top_eV": 0.01, "rev-vdW-DF2_prefactor_over_the_top_at_300_°C_per_s": "8.8e+11", "log10_rate_constant_per_s": {"rev-vdW-DF2": [10.0, 10.3, 10.6], "r²SCAN+rVV10": [9.5, 10.0, 10.3], "optB88-vdW": [10.1, 10.4, 10.6], "RPBE": [9.1, 9.6, 9.9], "range": [1.0, 0.8, 0.7], "range_without_RPBE": [0.6, 0.4, 0.3]}}, "from_the_gas": {"about": "Of an ideal gas that is trapped at every collision, and then either leaves or takes this step, on 15 sites a nm².", "collisions_per_site_and_s_at_10_Pa": [8100.0, 7300.0, 6800.0], "log10_chance_per_collision": {"rev-vdW-DF2": [-5.7, -5.3, -5.0], "r²SCAN+rVV10": [-2.8, -2.9, -3.0], "optB88-vdW": [-5.4, -5.1, -4.8], "RPBE": [-16.8, -14.4, -12.8], "range": [14.0, 11.5, 9.8], "range_without_RPBE": [2.9, 2.4, 2.0]}}}, "in_rev-vdW-DF2": {"apart": {"SiF3CH3*": "no bond to the slab", "SiF2CH3*": "Si to 3 Ru", "F*": "F to 3 Ru"}, "along_the_path": {"before": {"eV_against_the_top_on_the_structures_mesh": -0.04, "parting_Si5–F8_Å": 1.87, "bonded": "Si to 2 Ru; F to 1 Ru (×3)"}, "top": {"eV_against_the_top_on_the_structures_mesh": 0.0, "parting_Si5–F8_Å": 2.22, "bonded": "Si to 2 Ru; F to 1 Ru (×3)"}, "after": {"eV_against_the_top_on_the_structures_mesh": -0.09, "parting_Si5–F8_Å": 3.11, "bonded": "Si to 3 Ru; F to 1 Ru (×2)"}}, "at_the_top": {"bonds_to_the_slab_Å": {"Si5–Ru(s)": [2.41, 2.88], "F6–Ru(s)": [2.32], "F7–Ru(s)": [2.31], "F8–Ru(s)": [2.05]}, "own_bonds_Å": {"C1–H2": 1.1, "C1–H3": 1.1, "C1–H4": 1.1, "C1–Si5": 1.86, "Si5–F6": 1.74, "Si5–F7": 1.69, "Si5–F8": 2.22}, "bader_charge_e": -0.64, "bader_charges_e": {"C1": -0.71, "H2": 0.05, "H3": 0.03, "H4": 0.03, "Si5": 2.31, "F6": -0.83, "F7": -0.82, "F8": -0.7}, "work_function_eV": {"clean": 5.3, "with_it": 5.24}, "d_band_centre_of_the_bonded_atoms_when_clean_eV": -1.46, "largest_move_of_a_slab_atom_Å": 0.04, "wavenumbers_cm-1": "124i 71 84 90 96 121 181 207 228 270 314 373 408 525 625 732 763 798 1230 1395 1406 2951 3025 3065", "structure_Å": "C1 0.00 0.00 3.89; H2 -0.75 -0.78 4.02; H3 1.00 -0.44 3.99; H4 -0.13 0.77 4.67; Si5 -0.14 0.81 2.22; F6 1.26 1.83 2.29; F7 -1.15 2.16 2.30; F8 -2.16 -0.12 2.05; Ru(s) -1.22 2.30 0.00; Ru(s) 0.17 -0.08 0.00; Ru(s) 1.53 2.25 0.02; Ru(s) -2.54 -0.10 0.03"}}, "notes": ["SiF3CH3* is taken as it lands from the gas, with no full bond from its Si to the slab. A form with one may be much lower, and may be the one in which it lands on another face.", "In RPBE the reactant lies above the free molecule at this structure, so that method's rates here mean little."], "run_times": ["a search for a fragment's poses with the learned potential PET-MAD (72 atoms): 574 s on 16 vCPUs (Intel Xeon).", "a search for a step's saddles with the learned potential PET-MAD (72 atoms): 2,686 s on 16 vCPUs (AMD EPYC).", "rev-vdW-DF2 search for a saddle and its ends in our DFT code, with the learned potential PET-MAD choosing the steps, 2 runs (72 atoms): 495 to 1,396 s each on 16 vCPUs (AMD EPYC, Intel Xeon).", "rev-vdW-DF2 relaxation of a slab in our DFT code (64 atoms): 29 s on 16 vCPUs (AMD EPYC).", "rev-vdW-DF2 single point on a slab in our DFT code, with a search for lower electronic states, 3 runs (64 to 72 atoms): 18 to 380 s each on 16 vCPUs (AMD EPYC).", "r²SCAN+rVV10 single point on a slab in our DFT code, with a search for lower electronic states, 2 runs (64 to 72 atoms): 115 to 354 s each on 16 vCPUs (AMD EPYC, Intel Xeon).", "optB88-vdW single point on a slab in our DFT code, with a search for lower electronic states, 2 runs (64 to 72 atoms): 35 to 75 s each on 16 vCPUs (AMD EPYC).", "RPBE single point on a slab in our DFT code, with a search for lower electronic states, 2 runs (64 to 72 atoms): 31 to 45 s each on 16 vCPUs (AMD EPYC).", "searches for saddles and their ends with a learned potential, and not DFT (72 atoms): 30 s on one shared H100.", "rev-vdW-DF2 force constants of an adsorbate by finite differences in our DFT code, 2 runs (72 atoms): 713 to 968 s each on 16 vCPUs (Intel Xeon)."]}